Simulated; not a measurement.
{"material": "amorphous Si₇₀B₁₅La₁₅ oxide", "family": "silicate glasses and oxynitrides", "design": {"base": "Si", "second": "B", "second_percent": 15, "third": "La", "third_percent": 15, "fourth": null, "fourth_percent": 0, "nitrogen": 0}, "nominal_atomic_percent": {"B": 5.26, "La": 5.26, "O": 64.91, "Si": 24.56}, "method": "One cell of this glass, which learned potentials quenched from the melt and DFT then relaxed. One cell's values scatter about the glass's. Springs kept the hot anions from pairing. So fast a quench leaves more disorder than a real glass has, and the composition may really crystallise or unmix. VASP then calculated the cells in r²SCAN+rVV10 at one k-point, without spin. A cell counts as relaxed if no force is over 0.15 eV/Å. A learned potential proposes how the ions follow a strain or a field, and directions in which it slides are pinned. That can leave one cell's modulus a fifth too high. The moduli are Voigt's averages, an upper bound. Neighbours are counted within 1.32 times the cation's usual distance to its three nearest anions, and their means are over the cations. The mean bond length averages each kind of bond's median. The formation energy is from the elements' crystals and molecules, whose runs had their own cutoff and k-meshes, with no correction. The electrons' responses are plain r²SCAN's. The spectrum is of independent electrons on a finer mesh, with the empty bands raised by HSE06's shift. Tauc's line is fitted where α is 30,000 to 200,000 per cm, and no gap is given where it ends well below the cells' lowest transitions. The index is at 633 nm, from ε∞ in a finite field, with that spectrum's dispersion.", "check_against_measurements": {"summary": "Against measurements on dense films and bulk glasses of oxides and oxynitrides, this method's mean error, and its root-mean-square error in a change, were: density 1% low and 5% (45 cases); Young's modulus 18% low and 21% (29 cases); index 1% high and 3% (34 cases); dielectric constant κ 3% low and 37% (76 cases); Tauc gap 13% low and 23% (31 cases, and 1 with no value). Over amorphous materials of all sorts, they were 1% high and 2% for 50 bond lengths, and 1% high and 13% for 53 coordination numbers. No formation energy or thermal conductivity was compared.", "properties": {"density": {"bar": "met", "least_change_taken_as_resolved": "12%"}, "Young's modulus": {"bar": "missed, with an error in a change of 21% (23% among films), against a bar of 11% and 64% for predicting no change", "least_change_taken_as_resolved": "26%"}, "refractive index": {"bar": "missed, with an error in a change of 4.1% among films, against a bar of 3.5% and 19% for predicting no change", "least_change_taken_as_resolved": "7%"}, "dielectric constant κ": {"bar": "missed, with an error in a change of 37% (45% among films), against a bar of 15% and 90% for predicting no change", "least_change_taken_as_resolved": "57%"}, "Tauc gap": {"bar": "missed, with an error in a change of 23%, against a bar of 9% and 39% for predicting no change", "least_change_taken_as_resolved": "26%"}, "mean bond length": {"bar": "missed, with an error in a change of 2.7% among films, against a bar of 2% and 22% for predicting no change", "least_change_taken_as_resolved": "4%"}, "mean coordination number": {"bar": "missed, with an error in a change of 13% (15% among films), against a bar of 10% and 69% for predicting no change", "least_change_taken_as_resolved": "17%"}}}, "caution": "Some of these results are doubtful; see the notes after them.", "atoms_in_the_cell": {"B": 5, "La": 5, "O": 65, "Si": 25}, "density_g_per_cm3": 2.945, "youngs_modulus_gpa": 71.089, "mean_coordination": 4.257, "mean_bond_length_angstrom": 1.799, "formation_energy_ev_per_atom": -3.037, "bulk_modulus_gpa": 46.502, "shear_modulus_gpa": 28.545, "failures": [], "structure_from_the_learned_potential": {"cubic_cell_side_angstrom": 11.172, "positions_angstrom": {"B": [[3.524, 5.093, 8.292], [3.502, 4.346, 3.785], [8.399, 3.915, 1.497], [8.387, 8.342, 4.529], [4.451, 0.552, 8.112]], "La": [[0.376, 9.138, 5.911], [1.797, 7.815, 1.01], [0.815, 10.269, 9.324], [6.086, 8.875, 1.889], [9.875, 10.176, 2.913]], "O": [[4.039, 8.159, 8.862], [9.803, 11.008, 5.372], [9.651, 0.947, 1.923], [3.183, 5.443, 4.559], [3.235, 10.539, 4.596], [5.544, 9.638, 5.464], [9.111, 0.652, 7.946], [5.877, 9.095, 10.333], [4.374, 11.107, 9.335], [3.709, 6.679, 0.355], [3.185, 1.135, 1.783], [10.454, 8.82, 8.1], [6.264, 8.216, 7.792], [7.058, 5.317, 6.669], [2.589, 6.075, 8.369], [4.744, 4.27, 3.207], [2.569, 3.346, 3.643], [5.11, 1.181, 5.164], [8.832, 8.23, 10.11], [1.031, 9.654, 3.428], [7.063, 0.1, 9.724], [0.83, 6.573, 5.442], [9.458, 5.71, 5.653], [7.537, 7.672, 5.628], [9.466, 4.256, 9.005], [8.584, 2.089, 10.078], [5.271, 11.026, 3.067], [10.7, 9.064, 0.699], [7.318, 3.991, 2.345], [2.664, 8.042, 4.621], [1.704, 2.146, 5.772], [5.752, 3.169, 6.699], [5.709, 0.726, 7.612], [1.278, 2.038, 8.46], [1.438, 6.462, 2.816], [0.286, 4.158, 4.881], [1.953, 8.589, 7.436], [9.58, 10.76, 10.238], [0.697, 2.206, 1.088], [8.696, 6.893, 7.895], [3.202, 3.81, 8.617], [1.671, 11.104, 0.046], [9.654, 3.554, 1.93], [5.6, 2.188, 1.829], [5.307, 11.091, 0.591], [5.287, 4.49, 0.596], [7.808, 10.012, 6.734], [6.142, 6.764, 1.478], [10.717, 6.494, 9.471], [0.961, 11.108, 7.076], [3.457, 9.058, 2.304], [0.136, 4.948, 7.384], [0.204, 2.054, 3.539], [5.888, 6.54, 10.022], [0.845, 4.223, 9.839], [8.188, 4.277, 0.173], [7.664, 9.081, 3.701], [9.688, 8.216, 4.616], [8.163, 9.654, 1.086], [4.808, 5.327, 7.876], [1.687, 8.16, 9.907], [6.904, 3.903, 8.972], [2.656, 2.378, 10.688], [3.373, 0.935, 7.41], [7.629, 1.357, 5.938]], "Si": [[2.013, 1.365, 0.638], [4.76, 0.842, 1.829], [4.803, 10.873, 4.64], [2.528, 7.694, 8.608], [2.033, 6.57, 4.274], [6.669, 8.961, 6.434], [9.291, 9.38, 11.167], [10.902, 4.979, 8.948], [10.588, 2.211, 2.097], [5.545, 7.904, 9.239], [5.726, 3.797, 1.996], [6.099, 1.658, 6.34], [11.032, 5.337, 5.853], [2.606, 9.361, 3.628], [8.685, 0.194, 6.428], [5.668, 10.704, 10.235], [1.21, 2.915, 4.445], [5.2, 6.114, 0.34], [1.982, 3.138, 9.444], [8.245, 6.339, 6.485], [8.569, 0.609, 9.472], [1.805, 1.274, 7.106], [8.255, 3.654, 9.864], [9.719, 7.65, 8.891], [6.133, 4.421, 7.638]]}}, "structure_relaxed_by_dft": {"cubic_cell_side_angstrom": 11.198, "positions_angstrom": {"B": [[3.536, 5.122, 8.299], [3.517, 4.365, 3.8], [8.419, 3.917, 1.493], [8.415, 8.356, 4.554], [4.466, 0.552, 8.137]], "La": [[0.389, 9.169, 5.927], [1.805, 7.823, 1.009], [0.788, 10.283, 9.352], [6.113, 8.894, 1.903], [9.902, 10.202, 2.917]], "O": [[4.053, 8.191, 8.879], [9.819, 11.021, 5.378], [9.694, 0.947, 1.922], [3.195, 5.473, 4.566], [3.24, 10.569, 4.6], [5.553, 9.656, 5.473], [9.133, 0.637, 7.958], [5.88, 9.104, 10.373], [4.406, 11.144, 9.369], [3.704, 6.683, 0.333], [3.204, 1.129, 1.771], [10.468, 8.818, 8.103], [6.284, 8.244, 7.821], [7.078, 5.322, 6.673], [2.603, 6.11, 8.371], [4.755, 4.29, 3.212], [2.585, 3.357, 3.68], [5.12, 1.175, 5.178], [8.852, 8.255, 10.136], [1.03, 9.688, 3.444], [7.083, 0.072, 9.732], [0.839, 6.589, 5.464], [9.491, 5.727, 5.687], [7.562, 7.692, 5.654], [9.49, 4.255, 9.025], [8.588, 2.086, 10.08], [5.275, 11.052, 3.074], [10.734, 9.092, 0.687], [7.335, 4.005, 2.345], [2.66, 8.076, 4.643], [1.706, 2.132, 5.792], [5.765, 3.173, 6.709], [5.72, 0.732, 7.624], [1.293, 2.062, 8.48], [1.448, 6.495, 2.835], [0.306, 4.167, 4.915], [1.96, 8.622, 7.452], [9.598, 10.783, 10.26], [0.716, 2.221, 1.105], [8.696, 6.893, 7.928], [3.21, 3.842, 8.647], [1.666, 11.152, 0.027], [9.677, 3.554, 1.926], [5.613, 2.199, 1.838], [5.344, 11.118, 0.601], [5.294, 4.503, 0.599], [7.813, 10.039, 6.736], [6.136, 6.791, 1.464], [10.727, 6.503, 9.497], [0.948, 11.14, 7.121], [3.457, 9.077, 2.315], [0.144, 4.964, 7.411], [0.205, 2.075, 3.551], [5.887, 6.545, 10.033], [0.844, 4.235, 9.864], [8.202, 4.267, 0.165], [7.692, 9.076, 3.707], [9.718, 8.24, 4.655], [8.19, 9.679, 1.092], [4.82, 5.338, 7.87], [1.69, 8.182, 9.924], [6.921, 3.922, 8.982], [2.666, 2.4, 10.717], [3.375, 0.919, 7.441], [7.647, 1.36, 5.953]], "Si": [[2.025, 1.378, 0.636], [4.783, 0.846, 1.831], [4.812, 10.895, 4.649], [2.542, 7.725, 8.622], [2.041, 6.596, 4.298], [6.677, 8.98, 6.454], [9.314, 9.405, 11.193], [10.921, 4.987, 8.972], [10.622, 2.22, 2.103], [5.556, 7.922, 9.263], [5.739, 3.812, 2.002], [6.113, 1.662, 6.35], [11.068, 5.349, 5.878], [2.605, 9.389, 3.64], [8.7, 0.19, 6.438], [5.692, 10.719, 10.27], [1.22, 2.917, 4.469], [5.202, 6.125, 0.326], [1.995, 3.158, 9.469], [8.263, 6.35, 6.507], [8.584, 0.602, 9.484], [1.811, 1.271, 7.136], [8.267, 3.657, 9.876], [9.727, 7.66, 8.91], [6.146, 4.431, 7.643]]}}, "notes_on_the_results": {"known_limit": "Over the 6 cells of amorphous Si₇₀B₁₅La₁₅ oxide, 2 of the 31 B atoms have only two neighbours. The learned potential's fast quench often leaves such atoms, so boron's coordination here, and the properties that depend on it, needn't be a real glass's."}, "run_times": ["melt and quench on the learned potential PET-MAD-S 1.6 (with VASP's single points, to correct its pressure), 6 runs (97 to 102 atoms): 3,714 to 5,139 s each on 4 vCPUs (AMD EPYC, Intel Xeon).", "r²SCAN+rVV10 relaxation in VASP, 6 runs (97 to 102 atoms): 290 to 1,336 s each on 16 vCPUs (AMD EPYC, Intel Xeon).", "r²SCAN response to a field in VASP, 4 runs (97 atoms): 1,039 to 1,131 s each on 16 vCPUs (Intel Xeon).", "r²SCAN response to a field in VASP (again, by damped steps, as the Born charges had missed their sum rule), 2 runs (97 atoms): 2,833 to 3,652 s each on 16 vCPUs (AMD EPYC).", "r²SCAN+rVV10 force constants in VASP, 4 runs (97 atoms): 904 to 1,131 s each on 16 vCPUs (AMD EPYC, Intel Xeon).", "r²SCAN+rVV10 elastic constants in VASP, 6 runs (97 to 102 atoms): 702 to 2,259 s each on 16 vCPUs (AMD EPYC, Intel Xeon).", "HSE06 levels in VASP, 4 runs (97 atoms): 181 to 256 s each on 16 vCPUs (AMD EPYC, Intel Xeon).", "r²SCAN optical spectrum in VASP, 4 runs (97 atoms): 443 to 765 s each on 16 vCPUs (AMD EPYC, Intel Xeon)."]}